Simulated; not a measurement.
{"formula": "SrTiO3", "space_group": "P2_1/m", "property": "lattice thermal conductivity", "of": {"temperature_K": 300}, "method": {"name": "the phonons' Boltzmann equation with three-phonon, four-phonon and isotope scattering, and wave-like tunnelling between branches, on forces from r²SCAN", "program": "The DFT code, phono3py 4.13 and FourPhonon 1.3, with our own scripts for the force constants", "known_error": "In our test of r²SCAN near 300 K on 44 crystals that are bonded in three dimensions, it lay typically 13% above single crystals' measured values and 50% above polycrystals', and one in ten was off by a factor of 2."}, "notes": ["The crystal is taken as perfectly ordered, and any mixing of its elements on one kind of site, as in a solid solution, would usually lower the conductivity, and greatly if their masses differ widely.", "The conductivity is a mean over directions, for the perfect lattice as it is at 0 K, whether or not that survives to this temperature.", "The force constants were fitted to the forces in 142 randomly displaced supercells, with Born charges found by perturbation theory with r²SCAN.", "The strongest bonds set the cubic forces' share, which says little of a loosely held atom.", "The carriers' medians are weighted by the heat that each mode carries, and that of the free path needn't be the product of the other two. These medians follow whichever modes still carry the heat, so more scattering can raise them.", "The carriers' speed along a direction is only its part that way, and the figures that name no direction are of the mean.", "Branches are counted from the lowest at each wavevector.", "The phonons' mesh has 945 wavevectors, and a listed mode's share of the heat is that of all its equivalent wavevectors together. The modes nearest Γ also stand for the longer waves that the mesh misses, so their shares, and those of the lowest frequencies, depend on the mesh.", "Tunnelling between branches is in the conductivity, and is left out of the shares of the heat and of the medians.", "The grains' walls are taken to scatter every phonon. The values by axis within one grain have the bulk crystal's tunnelling.", "An element's sites are numbered in the order in which the structure lists them.", "Wavevectors q are in the reciprocal axes of the conventional cell.", "The remaining notes are on the crystal's structure and ground state.", "In a wide-gap oxide of Ti, V, Nb, Ta, Mo or W, the gap in r²SCAN is typically 0 to 15% below the measured edge of absorption, by our tests."], "caution": "Some of these results are doubtful; see the notes after them.", "values": {"conductivity_W_per_m_K": 5.2, "conductivity_by_axis_W_per_m_K": {"a": 4.3, "b": 7.9, "c": 3.6}, "principal_conductivities_W_per_m_K": [3.2, 4.4, 7.9], "isotopically_pure_conductivity_W_per_m_K": 5.2, "conductivity_in_100_nm_grains_W_per_m_K": 3.6, "conductivity_by_axis_within_one_100_nm_grain_W_per_m_K": {"a": 3.1, "b": 5.7, "c": 2.3}, "frequency_below_which_heat_is_carried_in_100_nm_grains_cm-1": {"50%": 86, "90%": 402}, "percent_of_heat_by_the_lowest_three_branches_in_100_nm_grains": 53, "lattice_thermal_diffusivity_mm2_per_s": 2.6, "isochoric_heat_capacity_MJ_per_m3_K": 1.96, "heat_carriers": {"median_free_path_nm": 20, "median_speed_km_per_s": 3.1, "median_lifetime_ps": 6.6, "percent_of_heat_capacity_that_carries_half_the_heat": 1.4}, "heat_carriers_along_the_best_direction": {"median_speed_km_per_s": 2.8, "median_lifetime_ps": 4.7, "percent_of_heat_capacity_that_carries_half_the_heat": 1.1}, "heat_carriers_along_the_worst_direction": {"median_speed_km_per_s": 2.4, "median_lifetime_ps": 14, "percent_of_heat_capacity_that_carries_half_the_heat": 0.23}, "frequency_below_which_heat_is_carried_cm-1": {"50%": 59, "90%": 315}, "percent_of_heat_by_frequency_cm-1": {"0 to 100": 70, "100 to 200": 16, "200 to 300": 4, "300 to 400": 3, "400 to 500": 1, "500 to 600": 2, "over 600": 4}, "percent_of_heat_by_branch": {"1": 25, "2": 30, "3": 12, "4": 5, "5": 6, "6": 3, "7 to 30": 20}, "modes_that_carry_the_most_heat": [{"branch": 2, "at": "q = (0, 0, 1/7)", "equivalent_wavevectors": 2, "frequency_cm-1": 22, "speed_km_per_s": 3.3, "lifetime_ps": 220, "percent_of_heat": 4.9}, {"branch": 1, "at": "q = (0, 1/15, 0)", "equivalent_wavevectors": 2, "frequency_cm-1": 21, "speed_km_per_s": 3.7, "lifetime_ps": 180, "percent_of_heat": 4.3}, {"branch": 3, "at": "q = (0, 1/15, 0)", "equivalent_wavevectors": 2, "frequency_cm-1": 39, "speed_km_per_s": 6.6, "lifetime_ps": 25, "percent_of_heat": 2.0}, {"branch": 2, "at": "q = (0, 1/15, 0)", "equivalent_wavevectors": 2, "frequency_cm-1": 24, "speed_km_per_s": 4.0, "lifetime_ps": 64, "percent_of_heat": 1.9}, {"branch": 2, "at": "q = (1/9, 0, 2/63)", "equivalent_wavevectors": 2, "frequency_cm-1": 30, "speed_km_per_s": 3.9, "lifetime_ps": 54, "percent_of_heat": 1.8}, {"branch": 2, "at": "q = (1/9, 0, −1/9)", "equivalent_wavevectors": 2, "frequency_cm-1": 28, "speed_km_per_s": 4.0, "lifetime_ps": 45, "percent_of_heat": 1.6}, {"branch": 2, "at": "q = (0, 1/15, 1/7)", "equivalent_wavevectors": 4, "frequency_cm-1": 29, "speed_km_per_s": 3.6, "lifetime_ps": 35, "percent_of_heat": 1.5}, {"branch": 2, "at": "q = (1/9, 1/15, −1/9)", "equivalent_wavevectors": 4, "frequency_cm-1": 27, "speed_km_per_s": 3.1, "lifetime_ps": 44, "percent_of_heat": 1.5}], "heat_capacity_weighted_anharmonic_linewidth_percent_of_frequency": 2.4, "cubic_forces_at_classical_thermal_displacements_percent_of_harmonic": 15, "four_phonon_percent_of_heat_carrying_phonons_scattering": 15, "tunnelling_percent_of_conductivity": 5}, "measured": ["Measured on SrTiO3 (cubic, Pm-3m): thermal conductivity 12.5 W/(m K) (single crystal, 250 K).", "Measured on SrTiO3 (cubic, Pm-3m): thermal conductivity 12 W/(m K).", "Measured on SrTiO3 (Pm-3m): thermal conductivity 10.91 W/(m K) (300 K).", "Measured on SrTiO3 (cubic, Pm-3m): thermal conductivity 11.2 W/(m K) (single crystal, 300 K)."], "structure": {"cell": {"a": 5.807, "b": 3.863, "c": 7.85, "beta": 111.88}, "sites": [["Sr", "2e", 0.0531, 0.25, 0.3073], ["Ti", "2e", 0.4811, 0.25, 0.8385], ["O", "2e", 0.1928, 0.25, 0.6422], ["O", "2e", 0.5648, 0.25, 0.1097], ["O", "2e", 0.7456, 0.25, 0.7814]], "relaxed_in": "r²SCAN", "starting_structure": "a calculated one from the Open Quantum Materials Database"}, "ground_state": {"method": "r²SCAN", "program": "dft", "energy_above_hull_meV_per_atom": 82, "magnetic_order": "none"}, "notes_on_the_results": {"notes": ["The direction of the lowest principal value lies 15° from the normal to a and b.", "The conductivity would be 19% higher without four-phonon scattering, and 1% lower in the relaxation-time approximation.", "Our own correction for the longest sound waves, which phono3py's mesh samples poorly, gives 12% of the conductivity.", "Tunnelling isn't calculated again for the mean values without four-phonon scattering, with one isotope of each element and in grains, but is held at 0.27 W/(m K).", "By the fitted force constants, the lowest optical mode at Γ is 63 cm⁻¹, with 54% of its kinetic energy on Sr, 33% on O (19% on O3 and 10% on O1) and 13% on Ti; and the lowest mode of the waves that double the cell, at q = (1/2, 0, 1/2), is 10 cm⁻¹, with 62% of its kinetic energy on Sr and 29% on O (11% on O3). Under 40 cm⁻¹ the fit can be off by tens of cm⁻¹, and can hide a weak instability.", "In its harmonic spectrum, by frozen waves, a mode at Γ or on the zone's boundary is too soft, beside the calculation's noise, to be sure of its frequency or that it's real.", "The remaining notes are on the crystal's structure and ground state.", "The crystal lies 82 meV per atom above another structure of this formula, one from the Materials Project in space group I4/mcm."]}, "run_times": {"this_property": ["Drawing of randomly displaced supercells: 2 s on 4 vCPUs (AMD EPYC).", "r²SCAN single point, 112 runs: from 11 s (30 atoms, 2×2×2 k-mesh) to 41 s (50 atoms, 6 k-points) on 4 vCPUs (AMD EPYC), summing to 41 min.", "r²SCAN single point, 34 runs: from 7 s (50 atoms, 2×2×2 k-mesh) to 18 s (50 atoms, 12 k-points) on 16 vCPUs (AMD EPYC), summing to 6.8 min.", "r²SCAN DFPT permittivity and Born charges with their ground state (10 atoms, 60 k-points, further k-points of its own for the field's response): 10 s on 16 vCPUs (AMD EPYC).", "phono3py and FourPhonon, phonon Boltzmann transport with three-phonon scattering and randomly sampled four-phonon processes, after a fit of force constants to given forces (10 atoms, 945 three-phonon q-points): 6.5 min on 16 vCPUs (AMD EPYC).", "Together these used 6.4 vCPU-hours."]}}